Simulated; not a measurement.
{"formula": "Sc6CuZn3", "space_group": "P2_1/m", "property": "plasma frequency and Fermi velocity", "method": {"name": "r²SCAN", "program": "The DFT code and BoltzTraP2 26.3.1", "known_error": "In our tests on 28 metals, its plasma frequencies missed the measured ones by 13% in the median and were mostly too high, most of all in the magnets Fe and FeSn, at 1.7 and 2.6 times the measured."}, "notes": ["BoltzTraP2 interpolated the bands from 1098 irreducible k-points. The sums over the Fermi surface are at 300 K, without spin–orbit coupling. The plasma frequency is Drude's, unscreened. All electrons are taken to have one mean free path λ, which isn't calculated. Correlations that make electrons heavier are left out."], "structure": {"cell": {"a": 8.334, "b": 4.7, "c": 10.506, "beta": 109.69}, "sites": [["Sc", "2e", 0.0205, 0.25, 0.4051], ["Sc", "2e", 0.2516, 0.25, 0.006], ["Sc", "2e", 0.3764, 0.25, 0.3434], ["Sc", "2e", 0.3777, 0.25, 0.6315], ["Sc", "2e", 0.6413, 0.25, 0.1631], ["Sc", "2e", 0.8401, 0.25, 0.8262], ["Cu", "2e", 0.5592, 0.25, 0.8843], ["Zn", "2e", 0.1077, 0.25, 0.7246], ["Zn", "2e", 0.7335, 0.25, 0.5295], ["Zn", "2e", 0.9694, 0.25, 0.1251]], "relaxed_in": "r²SCAN", "starting_structure": "a calculated one from the Alexandria database"}, "values": {"plasma_frequency_eV": 1.59, "rms_fermi_velocity_1e5_m_per_s": 1.51, "resistivity_times_mean_free_path_1e-16_ohm_m2": 32.6, "lowest_plasma_frequency_eV": 1.47, "highest_plasma_frequency_eV": 1.67, "resistivity_times_mean_free_path_along_best_axis_1e-16_ohm_m2": 30.3, "resistivity_times_mean_free_path_along_worst_axis_1e-16_ohm_m2": 35.6}, "ground_state": {"method": "r²SCAN", "program": "dft", "energy_above_hull_meV_per_atom": 55, "magnetic_order": "none"}, "notes_on_the_results": {"notes": ["The plasma frequency is 1.67 eV at 4° from the normal to the bc plane, 1.62 along b and 1.47 at 4° from c, with a root mean square of 1.59. On their own k-mesh, these sums have 0.82 states per eV and atom at the Fermi level.", "The resistivity times λ is 30.3 × 10⁻¹⁶ Ω m² at 7° from the normal to the bc plane, 32.3 along b and 35.6 at 7° from c, with a harmonic mean of 32.6."]}, "run_times": {"this_property": ["r²SCAN single point with band energies, 8 runs (20 atoms, 120 k-points): from 42 s (bands at 63 k-points) to 2.4 min (bands at 320 k-points) on 16 vCPUs (Intel Xeon), summing to 12 min.", "BoltzTraP2, band interpolation and Boltzmann transport, 4 runs (20 atoms, 12 bands): from 3 s (63 irreducible k-points) to 7 s (1,098 irreducible k-points) on 4 vCPUs (Intel Xeon), summing to 18 s.", "Together these used 3.1 vCPU-hours."]}}